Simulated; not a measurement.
{"material": "AlN with Mg on 8.33% of the cation sites and Hf on 8.33% of the cation sites, as a (0001) film at +1% biaxial strain", "series": ["AlN with 4 Mg on cation sites and 4 X on cation sites, in a cell of 48 formula units, as a film at +1% strain: the element X changes", "AlN with 4 Mg on cation sites and 4 Hf on cation sites, in a cell of 48 formula units, as a film: the strain changes", "AlN with 4 X on cation sites and 4 Hf on cation sites, in a cell of 48 formula units, as a film at +1% strain: the element X changes", "AlN with n Mg on cation sites and n Hf on cation sites, in a cell of 48 formula units, as a film at +1% strain: the number n changes"], "method": "Plane-wave PAW DFT in our DFT code, with static nuclei, in a neutral periodic cell of 48 formula units, Al40Mg4Hf4N48. Structures were searched with the learned potential PET-MAD, which also proposed the steps, and relaxed on r²SCAN+rVV10's forces at the k-point (¼, ¼, ¼). Values in r²SCAN, PBEsol and LDA are each relaxed again in that functional, on its own lattice, and HSE06's are single points on the r²SCAN+rVV10 structures. Energies, gaps and charges are taken on four k-points that include Γ, after a search for lower electronic states, which also tries spin in the main method, and in the others if the gap is narrow. A gap is between the last filled and the first empty level there, a defect's included. The smooth cutoff is centred at 570 eV, or 510 eV in HSE06. The film is a bulk cell with no surfaces, whose plane is held at this strain from the same composition's stress-free wurtzite phase (positive is tensile). Its height is free. The cations are in one fixed quasi-random arrangement. Coordinations are Hoppe's effective ones, with their weighted bond lengths. The layered structure is the wurtzite's own cell, relaxed with each column's mean buckling held at zero, so it needn't be a minimum. Two cells' levels are lined up by the mean electrostatic potential at their N atoms. There is no vibrational, surface or interface energy.", "known_errors": ["The checks against measurements give mean differences, for r²SCAN+rVV10 unless another method is named. Our marks were set beforehand. A value's is in brackets, and changes between compositions or stresses have to be within 50% of their size, with 80% going the right way.", "The lattice constant a, against AlScN and GaScN films: 0.8% off on 13 values (mark 1%); the changes are 31% off; 9 of 9 go the right way. This met our marks.", "The ratio c/a, against AlScN, AlBN, GaScN and ZnMgO films: 0.9% off on 20 values (mark 1.5%); the changes are 33% off; 12 of 12 go the right way. This met our marks.", "The HSE06 gap, against AlScN, AlBN, AlYN and ZnMgO films: 12% off on 13 values (mark 10%); the changes are 39% off; 7 of 8 go the right way. This missed our marks.", "The dopant's share past which rock salt is lower than wurtzite, against where it first appears in films: 33% off on 4 values (mark 25%). This missed our marks. It's 49% against 35 to 40% in AlScN, 37% against 58% in ZnMgO, and 19% against 30% in AlCrN.", "Other dopants weren't checked, nor the effects of vacancies or strain.", "VASP's r²SCAN+rVV10 differs by 1% on 7 energies (of 339 meV per formula unit on average).", "In undoped crystals, on 33 energies (of 350 meV per formula unit on average), the differences from the RPA are 3% for r²SCAN+rVV10, 5% for r²SCAN, 9% for PBEsol, 6% for LDA and 4% for HSE06.", "A doped cell's stress-free phases are searched twice, the second time harder. So a lower form may remain.", "Another quasi-random arrangement of the dopants changed 36 energies between phases by 5% on average, and 27 meV per formula unit at most."], "energy_over_the_wurtzite_phase_meV_per_formula_unit": {"layered hexagonal (held flat)": {"r²SCAN+rVV10": 254.6, "r²SCAN": 261.8, "PBEsol": 222.6, "LDA": 223.2, "HSE06": 254.8, "methods_agree_on_the_sign": "yes"}}, "lowest_of_these": {"r²SCAN+rVV10": "wurtzite", "r²SCAN": "wurtzite", "PBEsol": "wurtzite", "LDA": "wurtzite", "HSE06": "wurtzite"}, "changes": {"from": "AlN with Mg on 8.33% of the cation sites and Hf on 8.33% of the cation sites, as a (0001) film at 0% biaxial strain", "the layered hexagonal (held flat) phase's energy over the wurtzite phase's, in meV per formula unit": {"r²SCAN+rVV10": -68.3, "r²SCAN": -67.1, "PBEsol": -66.3, "LDA": -69.1, "HSE06": -67.1, "methods_agree_on_the_sign": "yes"}, "the wurtzite phase's gap, in eV": {"r²SCAN+rVV10": -0.03, "r²SCAN": -0.03, "PBEsol": -0.03, "LDA": -0.03, "HSE06": -0.04, "methods_agree_on_the_sign": "too close to tell"}, "the wurtzite phase's last filled and first empty levels, in eV": {"HSE06": [0.09, 0.06]}}, "phases": {"wurtzite": {"search": "PET-MAD relaxed 17 starts, of which 17 kept this phase, and r²SCAN+rVV10 refined 1.", "r²SCAN+rVV10": {"a_A": 3.203, "c_A": 4.959, "c_over_a": 1.548, "mean_u": 0.39, "least_and_most_buckling_of_a_column_A": [0.31, 0.61], "volume_per_cation_site_A3": 22.03, "by_element": {"Al": {"coordination": 4.0, "bond_A": 1.904, "bader_charge_e": 2.5}, "Mg": {"coordination": 4.0, "bond_A": 2.065, "bader_charge_e": 1.7}, "Hf": {"coordination": 4.0, "bond_A": 2.047, "bader_charge_e": 2.34}, "N": {"coordination": 3.9, "bond_A": 1.922, "bader_charge_e": -2.42}}, "mean_stress_in_the_plane_GPa": 3.9}, "r²SCAN": {"a_A": 3.207, "c_A": 4.969}, "PBEsol": {"a_A": 3.212, "c_A": 4.961}, "LDA": {"a_A": 3.186, "c_A": 4.918}, "gap_eV": {"r²SCAN+rVV10": 3.13, "r²SCAN": 3.15, "PBEsol": 2.68, "LDA": 2.67, "HSE06": 3.91}}, "layered hexagonal (held flat)": {"r²SCAN+rVV10": {"a_A": 3.203, "c_A": 4.418, "c_over_a": 1.379, "mean_u": 0.5, "least_and_most_buckling_of_a_column_A": [0.0, 0.0], "volume_per_cation_site_A3": 19.62, "by_element": {"Al": {"coordination": 3.7, "bond_A": 1.861, "bader_charge_e": 2.52}, "Mg": {"coordination": 4.3, "bond_A": 2.009, "bader_charge_e": 1.7}, "Hf": {"coordination": 4.4, "bond_A": 2.026, "bader_charge_e": 2.33}, "N": {"coordination": 3.7, "bond_A": 1.88, "bader_charge_e": -2.44}}, "mean_stress_in_the_plane_GPa": -22.7}, "r²SCAN": {"a_A": 3.207, "c_A": 4.432}, "PBEsol": {"a_A": 3.212, "c_A": 4.414}, "LDA": {"a_A": 3.186, "c_A": 4.368}, "gap_eV": {"r²SCAN+rVV10": 2.34, "r²SCAN": 2.37, "PBEsol": 1.91, "LDA": 1.85, "HSE06": 3.09}, "last_filled_and_first_empty_levels'_shifts_from_the_wurtzite_phase_eV": {"HSE06": [1.06, 0.24]}}}, "r²SCAN+rVV10_structure_of_the_wurtzite_phase": {"cell_A": [[9.608, 0.0, 0.0], [0.0, 11.095, 0.0], [0.0, 0.0, 9.919]], "fractional_positions": {"Al": "0.9998 0.9996 0.9988; 0.1657 0.2465 0.9982; 0.0018 0.1615 0.2514; 0.1636 0.4076 0.2490; 0.9987 0.9988 0.5025; 0.1635 0.2454 0.5026; 0.9996 0.1656 0.7502; 0.1640 0.4119 0.7523; 0.0059 0.5029 0.9944; 0.1597 0.7559 0.9953; 0.0021 0.6725 0.2545; 0.1622 0.9247 0.2524; 0.9965 0.5005 0.5078; 0.1602 0.7584 0.5060; 0.0001 0.6686 0.7497; 0.1652 0.9203 0.7512; 0.3323 0.0001 0.9979; 0.5012 0.2486 0.9994; 0.3318 0.1679 0.2502; 0.5010 0.4028 0.2486; 0.5023 0.2428 0.5029; 0.3342 0.1624 0.7509; 0.3326 0.4920 0.0011; 0.4992 0.7561 0.9905; 0.5021 0.9291 0.2550; 0.5036 0.7584 0.5098; 0.4981 0.9198 0.7513; 0.8326 0.2450 0.9936; 0.6661 0.1591 0.2525; 0.6694 0.9981 0.5029; 0.8333 0.2454 0.5056; 0.6651 0.1655 0.7507; 0.8354 0.4165 0.7552; 0.6620 0.4983 0.9900; 0.8401 0.7536 0.9940; 0.8359 0.9237 0.2528; 0.6723 0.4988 0.5119; 0.8368 0.7530 0.5071; 0.6706 0.6697 0.7522; 0.8360 0.9179 0.7518", "Mg": "0.3319 0.0024 0.4985; 0.5010 0.4100 0.7507; 0.3307 0.6693 0.7559; 0.6673 0.0002 0.9952", "Hf": "0.3277 0.6708 0.2270; 0.3319 0.4965 0.4936; 0.8376 0.4127 0.2405; 0.6689 0.6729 0.2442", "N": "0.9992 0.0026 0.1916; 0.1618 0.2473 0.1908; 0.9976 0.1650 0.4434; 0.1488 0.4107 0.4396; 0.9989 0.0030 0.6932; 0.1647 0.2479 0.6947; 0.9999 0.1660 0.9421; 0.1662 0.4138 0.9455; 0.0138 0.5088 0.1891; 0.1515 0.7620 0.1893; 0.9987 0.6642 0.4453; 0.1527 0.9141 0.4389; 0.0000 0.4993 0.6985; 0.1544 0.7576 0.6941; 0.0012 0.6655 0.9417; 0.1650 0.9189 0.9451; 0.3313 0.0024 0.1959; 0.5029 0.2426 0.1935; 0.3314 0.1835 0.4376; 0.5175 0.4111 0.4422; 0.3304 0.9990 0.7044; 0.4994 0.2350 0.6894; 0.3326 0.1679 0.9460; 0.4973 0.4158 0.9576; 0.3327 0.4838 0.2048; 0.5014 0.7677 0.1860; 0.3331 0.6793 0.4414; 0.5123 0.9134 0.4424; 0.3204 0.4940 0.6913; 0.5116 0.7543 0.6972; 0.3298 0.6632 0.9780; 0.4880 0.9136 0.9401; 0.6699 0.9990 0.2035; 0.8343 0.2371 0.1895; 0.6705 0.1651 0.4446; 0.8343 0.4154 0.4476; 0.6702 0.9996 0.6963; 0.8344 0.2518 0.6961; 0.6664 0.1789 0.9387; 0.8366 0.4177 0.9541; 0.6562 0.4956 0.1871; 0.8460 0.7572 0.1900; 0.6690 0.6650 0.4501; 0.8350 0.9148 0.4455; 0.6798 0.5058 0.6996; 0.8351 0.7508 0.6963; 0.6685 0.6679 0.9517; 0.8465 0.9117 0.9396"}}, "run_times": ["one phase's search with PET-MAD, and its r²SCAN+rVV10 relaxations in our DFT code, 2 runs (96 atoms): 154 to 206 s each on 8 vCPUs (AMD EPYC).", "one phase's r²SCAN+rVV10 relaxations in our DFT code as a clamped film, with starts and steps from PET-MAD (96 atoms): 154 s on 8 vCPUs (Intel Xeon).", "one route's r²SCAN+rVV10 relaxations and elastic bands in our DFT code, with starts and steps from PET-MAD (96 atoms): 515 s on 8 vCPUs (AMD EPYC 9755).", "r²SCAN+rVV10 single points in our DFT code, with a search for lower electronic states and Bader charges (96 atoms): 425 s on 8 vCPUs (AMD EPYC 9755).", "the phases, bands and saddle relaxed again in r²SCAN, in our DFT code, with steps from PET-MAD (96 atoms): 511 s on 8 vCPUs (AMD EPYC 9755).", "r²SCAN single points in our DFT code, with a search for lower electronic states (96 atoms): 180 s on 8 vCPUs (AMD EPYC 9755).", "the phases, bands and saddle relaxed again in PBEsol, in our DFT code, with steps from PET-MAD (96 atoms): 314 s on 8 vCPUs (AMD EPYC 9755).", "PBEsol single points in our DFT code, with a search for lower electronic states (96 atoms): 55 s on 8 vCPUs (AMD EPYC 9755).", "the phases, bands and saddle relaxed again in LDA, in our DFT code, with steps from PET-MAD (96 atoms): 400 s on 8 vCPUs (AMD EPYC 9755).", "LDA single points in our DFT code, with a search for lower electronic states (96 atoms): 38 s on 8 vCPUs (AMD EPYC 9755).", "HSE06 single points in our DFT code, with a search for lower electronic states (96 atoms): 26 s on one H100."]}